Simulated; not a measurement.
{"molecule": "MoO2(NMe2)2", "what": "How bis(dimethylamido)dioxomolybdenum ionises, takes up an electron and breaks into ions, in the gas", "formula": "C4H12MoN2O2", "ligands": {"NMe2": "dimethylamido"}, "about": "Each species is calculated as one molecule in vacuum, in its lowest form found. Molecules are chosen to fill series, and some have never been made.", "series": ["The ions of MO2(NMe2)2, in the gas", "The ions of MoO2X2, in the gas", "The ions of MoOₙ(NMe2)2, in the gas", "The ions of MoO2(NMe2)ₙ, in the gas", "Ions by the loss of O from MO2(NMe2)2, in the gas", "Ions by the loss of O from MoO2X2, in the gas", "Ions by the loss of O from MoO2(NMe2)ₙ, in the gas", "Ions by the loss of NMe2 from MO2(NMe2)2, in the gas", "Ions by the loss of X from MoO2X2, in the gas", "Ions by the loss of NMe2 from MoOₙ(NMe2)2, in the gas"], "method": {"program": "PySCF 2.15.1, with density fitting. Our own code converges most of its orbitals, by direct minimisation, moves the atoms, and does some of its sums in a faster order.", "structures": "Relaxed in ωB97X-D3(BJ) and def2-TZVP (def2-SVP on C and H past 12 atoms), with core potentials beyond Kr, and with diffuse s and p functions for an anion. Differences of its forces gave the harmonic vibrations. Hirshfeld's charges and spins rest on spherical, spin-restricted Hartree–Fock atoms in their ground configurations, with fractional fillings.", "search": "A neutral's shapes, conformers and spins were searched with the learned potential OrbMol-v2, and then with DFT. Each ion was relaxed in its likely spins, first in def2-SVP, from the neutral's structure, from forms that the potential proposed and, with up to 8 atoms, from stretched and bent ones. NMe2⁺ also started with a hydrogen moved on to the radical's N, O or S. An ion is given in the lowest form that any start reached, even if its bonds changed. Other isomers weren't searched for, and may lie lower.", "energies": "Differences of single points on those structures, with all electrons and scalar relativity (X2C), in x2c-TZVPPall with diffuse s, p and d functions (on H, x2c-TZVPall with a diffuse s). Each electronic state is the lowest found in ωB97X-D3(BJ), and the other methods start from it. Open shells are unrestricted, and so is a singlet where that was found to lower it. The main method is ωB97M-V, whose VV10 term is added after convergence, and B2GP-PLYP is a double hybrid. Each species has the spin that is lowest in ωB97M-V, unless all three other functionals put another lower. PBE0, and r²SCAN more so, tend to spread a hole or an extra electron too widely, which makes such ions too stable. An anion counts only if it holds its electron, in ωB97M-V and at its own structure, since the energy of one that doesn't depends on the basis.", "shared_terms": "Every method's value includes the same spin–orbit shift, from two-component X2C with Boettger's screening, in a split-valence basis, with 30% exact and 70% non-collinear Slater exchange, whose spin part is scaled where a transition metal's spin would otherwise change. In tests that scaling itself lowered a state by up to 0.14 eV (2% of an ionisation energy), and which states had it isn't recorded. The shift can also miss much of a degenerate level's lowering, which matters most in small radicals of heavy metals. Adiabatic values and thresholds are for 0 K, with the same unscaled zero-point energies. Vertical ones have none. An affinity is positive where the anion lies below the neutral.", "neutrals_whose_search_was_refined_in_PBE0-D3(BJ)_in_dft": ["MoO2(NMe2)2", "MoO2(NMe2)", "NMe2"]}, "checks_against_measurements": ["On 24 measured vertical ionisation energies of transition metals' compounds (d⁰ and d¹⁰ halides and oxides, metallocenes and two carbonyls), ωB97M-V is off by a mean of 0.22 eV (2.3%), which passes the limit of 5% that was set beforehand, as do its trends. It had no case like this one, so this counts as unchecked.", "On 23 measured adiabatic ionisation energies of transition metals' compounds (small oxides, carbonyls, Cp compounds and three monofluorides), ωB97M-V is off by a mean of 0.22 eV (2.9%), which passes the limit of 5% that was set beforehand, as do its trends. It had no case like this one, so this counts as unchecked.", "On 36 measured adiabatic electron affinities of transition metals' compounds (mostly oxides and carbonyls, with only two halides), ωB97M-V is off by a mean of 0.20 eV (9.8%), which passes the limit of 12% that was set beforehand, as do its trends. It had no case like this one, so this counts as unchecked.", "On 14 measured vertical detachment energies (two thirds of them of metal halides' closed-shell anions), ωB97M-V is off by a mean of 0.13 eV (2.7%), but that is too few to judge. It gave no value for 1 more. Its mean signed error is -2.0%, and its largest is 0.22 eV. Its differences between related molecules are 17% off, and 5 of the 5 that are clearly not zero have the right sign. The other methods' mean errors are PBE0-D3(BJ) 11.1% on 14, r²SCAN-D4 15.0% on 14, B2GP-PLYP-D3(BJ) 5.4% on 14, CCSD(T) 1.2% on 14.", "On 16 measured thresholds of dissociative ionisation (of halomethanes, three hydrides and three carbonyls), ωB97M-V is off by a mean of 0.25 eV (2.1%), which passes the limit of 3% that was set beforehand, as do its trends. It had no case like this one, so this counts as unchecked.", "Vertical affinities and the other thresholds have no check of their own."], "check_of_the_search": "120 of these molecules, of up to 25 atoms, were drawn at random and calculated again from other starts, with twice the search. Of 63 main-group ones, 59 kept their ionisation energies and adiabatic affinity within 0.05 eV (about 0.5% of an ionisation energy), and in 1 a value changed by over 0.2 eV or only one search found the ion. Of 57 with a transition metal, 54 kept their ionisation energies and adiabatic affinity within 0.05 eV (about 0.5% of an ionisation energy), and in none a value changed by over 0.2 eV or only one search found the ion.", "check_in_a_second_code": "Psi4 1.11 repeated ωB97M-V's single points for 56 small molecules drawn at random, from its own first guess and with no search for the electronic state. Of 99 adiabatic ionisation energies and affinities, 88 agree within 0.02 eV (about 0.2% of an ionisation energy, or 1% of an affinity), and 9 differ by over 0.1 eV. In 8 of those Psi4's total energies are the higher, as they would be if it stopped in a higher state. The median difference is 0.3 meV. ", "doubts": ["Some of these results are doubtful; see the notes after them."], "ionisation": {"vertical_ionisation_energy": {"eV": {"ωB97M-V": 8.26, "PBE0-D3(BJ)": 8.01, "r²SCAN-D4": 7.84, "B2GP-PLYP-D3(BJ)": 8.3}, "agreement": "They agree on its sign, and span 0.46 eV (6% of ωB97M-V's).", "of_which_eV": {"spin–orbit": 0.0}}, "adiabatic_ionisation_energy": {"eV": {"ωB97M-V": 7.96, "PBE0-D3(BJ)": 7.79, "r²SCAN-D4": 7.65, "B2GP-PLYP-D3(BJ)": 8.02}, "agreement": "They agree on its sign, and span 0.37 eV (5% of ωB97M-V's).", "of_which_eV": {"zero-point": -0.05, "spin–orbit": 0.0}}, "the_ion's_relaxation_from_the_neutral's_structure_in_ωB97M-V_eV": -0.26, "the_orbital_that_is_emptied_in_ωB97M-V": {"percent_on": {"N 2p": 74, "H 1s": 17, "O 2p": 4}, "rms_radius_Å": 2.2, "without_that_electron_it_is_a": "doublet"}}, "attachment": {"adiabatic_electron_affinity": {"eV": {"ωB97M-V": 1.11, "PBE0-D3(BJ)": 0.93, "r²SCAN-D4": 0.8, "B2GP-PLYP-D3(BJ)": 0.68}, "agreement": "They agree on its sign, and span 0.43 eV (39% of ωB97M-V's).", "of_which_eV": {"zero-point": 0.09, "spin–orbit": 0.0}}, "anion's_vertical_detachment_energy": {"eV": {"ωB97M-V": 1.97, "PBE0-D3(BJ)": 1.76, "r²SCAN-D4": 1.48, "B2GP-PLYP-D3(BJ)": 1.35}, "agreement": "They agree on its sign, and span 0.62 eV (31% of ωB97M-V's).", "of_which_eV": {"spin–orbit": 0.0}}, "the_extra_electron's_orbital_in_the_relaxed_anion_in_ωB97M-V": {"percent_on": {"Mo 4d": 61, "O 2p": 18, "N 2p": 10}, "rms_radius_Å": 1.7, "without_that_electron_it_is_a": "singlet"}, "notes": ["At the neutral's structure, MoO2(NMe2)2⁻ isn't bound in these calculations, so no vertical affinity is given.", "With its dipole of 4.6 D in ωB97M-V, the neutral may hold an electron very weakly at its own structure, farther out than these bases reach."]}, "breaking": {"a_threshold_is": "The least energy that an electron has to bring, for two parts at rest in their lowest forms. An ion can appear later than that, since no barrier or rate of breaking is calculated, and attachment happens only at the molecule's resonances, which aren't calculated either. A negative threshold means that the step gives out energy. To break a bond into neutrals or an ion pair, an electron usually has to excite the molecule first, which can take several eV more than the energy given. Only the breaks that are listed were calculated, and another, such as one within a ligand or the loss of H2 or HX, may need less.", "breaks": [{"parts": [{"species": "MoO(NMe2)2", "name": "bis(dimethylamido)oxomolybdenum", "spins": {"MoO(NMe2)2": "singlet", "MoO(NMe2)2⁺": "doublet", "MoO(NMe2)2⁻": "doublet"}, "in_ωB97M-V_eV": {"adiabatic ionisation energy": 6.35, "adiabatic electron affinity": 0.73}}, {"species": "O", "name": "oxygen atom", "spins": {"O": "triplet", "O⁺": "quartet", "O⁻": "doublet"}, "in_ωB97M-V_eV": {"adiabatic ionisation energy": 13.79, "adiabatic electron affinity": 1.47}}], "thresholds": [{"bond dissociation energy at 0 K": "MoO2(NMe2)2 → MoO(NMe2)2 + O", "eV": {"ωB97M-V": 6.47, "PBE0-D3(BJ)": 6.66, "r²SCAN-D4": 7.06, "B2GP-PLYP-D3(BJ)": 6.92}, "agreement": "They agree on its sign, and span 0.59 eV (9% of ωB97M-V's).", "of_which_eV": {"zero-point": -0.09, "spin–orbit": -0.01}}, {"dissociative ionisation": "e⁻ + MoO2(NMe2)2 → MoO(NMe2)2⁺ + O + 2 e⁻", "eV": {"ωB97M-V": 12.82, "PBE0-D3(BJ)": 12.73, "r²SCAN-D4": 12.98, "B2GP-PLYP-D3(BJ)": 13.03}, "agreement": "They agree on its sign, and span 0.30 eV (2% of ωB97M-V's).", "of_which_eV": {"zero-point": -0.06, "spin–orbit": 0.0}, "dissociation_energy_of_MoO2(NMe2)2⁺_into_these_in_ωB97M-V_eV": 4.86}, {"dissociative ionisation": "e⁻ + MoO2(NMe2)2 → MoO(NMe2)2 + O⁺ + 2 e⁻", "eV": {"ωB97M-V": 20.26, "PBE0-D3(BJ)": 20.49, "r²SCAN-D4": 20.75, "B2GP-PLYP-D3(BJ)": 20.57}, "agreement": "They agree on its sign, and span 0.49 eV (2% of ωB97M-V's).", "of_which_eV": {"zero-point": -0.09, "spin–orbit": -0.01}, "dissociation_energy_of_MoO2(NMe2)2⁺_into_these_in_ωB97M-V_eV": 12.3}, {"dissociative attachment": "e⁻ + MoO2(NMe2)2 → MoO(NMe2)2⁻ + O", "eV": {"ωB97M-V": 5.74, "PBE0-D3(BJ)": 5.97, "r²SCAN-D4": 6.43, "B2GP-PLYP-D3(BJ)": 6.42}, "agreement": "They agree on its sign, and span 0.69 eV (12% of ωB97M-V's).", "of_which_eV": {"zero-point": -0.2, "spin–orbit": 0.0}, "dissociation_energy_of_MoO2(NMe2)2⁻_into_these_in_ωB97M-V_eV": 6.85}, {"dissociative attachment": "e⁻ + MoO2(NMe2)2 → MoO(NMe2)2 + O⁻", "eV": {"ωB97M-V": 5.0, "PBE0-D3(BJ)": 5.3, "r²SCAN-D4": 5.57, "B2GP-PLYP-D3(BJ)": 5.55}, "agreement": "They agree on its sign, and span 0.57 eV (11% of ωB97M-V's).", "of_which_eV": {"zero-point": -0.09, "spin–orbit": -0.01}, "dissociation_energy_of_MoO2(NMe2)2⁻_into_these_in_ωB97M-V_eV": 6.11}, {"ion pair": "e⁻ + MoO2(NMe2)2 → MoO(NMe2)2⁺ + O⁻ + e⁻", "eV": {"ωB97M-V": 11.35, "PBE0-D3(BJ)": 11.36, "r²SCAN-D4": 11.49, "B2GP-PLYP-D3(BJ)": 11.65}, "agreement": "They agree on its sign, and span 0.30 eV (3% of ωB97M-V's).", "of_which_eV": {"zero-point": -0.06, "spin–orbit": 0.0}}]}, {"parts": [{"species": "MoO2(NMe2)", "name": "(dimethylamido)dioxomolybdenum", "spins": {"MoO2(NMe2)": "doublet", "MoO2(NMe2)⁺": "singlet", "MoO2(NMe2)⁻": "singlet"}, "in_ωB97M-V_eV": {"adiabatic ionisation energy": 8.09, "adiabatic electron affinity": 1.62}}, {"species": "NMe2", "name": "dimethylaminyl radical", "spins": {"NMe2": "doublet", "NMe2⁺": "singlet", "NMe2⁻": "singlet"}, "in_ωB97M-V_eV": {"adiabatic ionisation energy, to NMe2⁺ (rearranged)": 5.76, "adiabatic electron affinity": 0.47}, "notes": ["NMe2⁺ has 1 stretched or broken C–H bond (1.97 Å) and 1 new N–H contact at a bonding distance (1.02 Å).", "In the search's def2-SVP, the lowest form with the neutral's bonds is a triplet 3.2 eV higher, which may not be a minimum."]}], "thresholds": [{"bond dissociation energy at 0 K": "MoO2(NMe2)2 → MoO2(NMe2) + NMe2", "eV": {"ωB97M-V": 3.25, "PBE0-D3(BJ)": 3.29, "r²SCAN-D4": 3.27, "B2GP-PLYP-D3(BJ)": 3.55}, "agreement": "They agree on its sign, and span 0.30 eV (9% of ωB97M-V's).", "of_which_eV": {"zero-point": -0.14, "spin–orbit": 0.0}}, {"dissociative ionisation": "e⁻ + MoO2(NMe2)2 → MoO2(NMe2)⁺ + NMe2 + 2 e⁻", "eV": {"ωB97M-V": 11.34, "PBE0-D3(BJ)": 11.26, "r²SCAN-D4": 11.12, "B2GP-PLYP-D3(BJ)": 11.21}, "agreement": "They agree on its sign, and span 0.22 eV (2% of ωB97M-V's).", "of_which_eV": {"zero-point": -0.12, "spin–orbit": 0.0}, "dissociation_energy_of_MoO2(NMe2)2⁺_into_these_in_ωB97M-V_eV": 3.38}, {"dissociative ionisation": "e⁻ + MoO2(NMe2)2 → MoO2(NMe2) + NMe2⁺ (rearranged) + 2 e⁻", "eV": {"ωB97M-V": 9.01, "PBE0-D3(BJ)": 9.18, "r²SCAN-D4": 9.26, "B2GP-PLYP-D3(BJ)": 9.28}, "agreement": "They agree on its sign, and span 0.27 eV (3% of ωB97M-V's).", "of_which_eV": {"zero-point": 0.01, "spin–orbit": 0.0}, "dissociation_energy_of_MoO2(NMe2)2⁺_into_these_in_ωB97M-V_eV": 1.05}, {"dissociative attachment": "e⁻ + MoO2(NMe2)2 → MoO2(NMe2)⁻ + NMe2", "eV": {"ωB97M-V": 1.63, "PBE0-D3(BJ)": 1.89, "r²SCAN-D4": 1.95, "B2GP-PLYP-D3(BJ)": 2.12}, "agreement": "They agree on its sign, and span 0.49 eV (30% of ωB97M-V's).", "of_which_eV": {"zero-point": -0.18, "spin–orbit": 0.0}, "dissociation_energy_of_MoO2(NMe2)2⁻_into_these_in_ωB97M-V_eV": 2.74}, {"dissociative attachment": "e⁻ + MoO2(NMe2)2 → MoO2(NMe2) + NMe2⁻", "eV": {"ωB97M-V": 2.78, "PBE0-D3(BJ)": 2.89, "r²SCAN-D4": 2.87, "B2GP-PLYP-D3(BJ)": 3.08}, "agreement": "They agree on its sign, and span 0.30 eV (11% of ωB97M-V's).", "of_which_eV": {"zero-point": -0.21, "spin–orbit": 0.0}, "dissociation_energy_of_MoO2(NMe2)2⁻_into_these_in_ωB97M-V_eV": 3.9}, {"ion pair": "e⁻ + MoO2(NMe2)2 → MoO2(NMe2)⁻ + NMe2⁺ (rearranged) + e⁻", "eV": {"ωB97M-V": 7.38, "PBE0-D3(BJ)": 7.78, "r²SCAN-D4": 7.94, "B2GP-PLYP-D3(BJ)": 7.85}, "agreement": "They agree on its sign, and span 0.56 eV (8% of ωB97M-V's).", "of_which_eV": {"zero-point": -0.03, "spin–orbit": 0.0}}]}], "notes": ["In ωB97M-V the lowest dissociative ionisation here is e⁻ + MoO2(NMe2)2 → MoO2(NMe2) + NMe2⁺ (rearranged) + 2 e⁻, at 9.01 eV. It's the lowest in the other methods too.", "Of the thresholds given, the lowest whose ion keeps its own bonds is e⁻ + MoO2(NMe2)2 → MoO2(NMe2)⁺ + NMe2 + 2 e⁻, at 11.34 eV.", "In ωB97M-V the lowest dissociative attachment here is e⁻ + MoO2(NMe2)2 → MoO2(NMe2)⁻ + NMe2, at 1.63 eV. It's the lowest in the other methods too."]}, "structures": [{"species": "MoO2(NMe2)2", "spin": "singlet", "in_ωB97X-D3(BJ)": {"parts": [{"part": "Mo", "count": 1, "Hirshfeld_charge_e": 0.9}, {"part": "O", "count": 2, "distances_Å": {"Mo–O": 1.687}, "Hirshfeld_charge_e": -0.39}, {"part": "NMe2", "count": 2, "distances_Å": {"Mo–N": 1.926}, "Hirshfeld_charge_e": -0.06}], "angles_degrees": {"N–Mo–N": [109], "N–Mo–O": [108], "O–Mo–O": [116]}, "zero_point_energy_eV": 4.678, "atoms_Å": "Mo 0.000 0.000 0.000; O 0.716 -0.549 1.425; O 0.723 1.350 -0.708; C -2.598 -0.196 1.444; N -1.831 0.449 0.392; C -2.595 1.396 -0.402; H -1.951 -0.849 2.047; H -3.419 -0.807 1.024; H -3.045 0.560 2.116; H -3.416 0.892 -0.945; H -3.041 2.173 0.245; H -1.947 1.895 -1.137; C 0.020 -1.219 -2.717; N 0.049 -1.437 -1.281; C 0.021 -2.838 -0.895; H -0.922 -1.595 -3.159; H 0.108 -0.147 -2.945; H 0.860 -1.744 -3.206; H 0.111 -2.940 0.196; H -0.920 -3.322 -1.215; H 0.862 -3.385 -1.361"}}, {"species": "MoO2(NMe2)2⁺", "spin": "doublet", "⟨S²⟩_in_ωB97M-V": 0.8, "starts_relaxed": {"by the learned potential": 28, "by DFT": 2}, "in_ωB97X-D3(BJ)": {"parts": [{"part": "Mo", "count": 1, "Hirshfeld_charge_e": 0.95, "Hirshfeld_spin": -0.13}, {"part": "O", "count": 2, "distances_Å": {"Mo–O": 1.671}, "Hirshfeld_charge_e": -0.32, "Hirshfeld_spin": 0.0}, {"part": "NMe2", "count": 1, "distances_Å": {"Mo–N": 2.066}, "Hirshfeld_charge_e": 0.45, "Hirshfeld_spin": 0.86}, {"part": "NMe2", "count": 1, "distances_Å": {"Mo–N": 1.907}, "Hirshfeld_charge_e": 0.23, "Hirshfeld_spin": 0.28}], "angles_degrees": {"N–Mo–N": [103], "N–Mo–O": [107, 112], "O–Mo–O": [115]}, "zero_point_energy_eV": 4.63, "atoms_Å": "Mo 0.000 0.000 0.000; O 0.416 -0.680 1.469; O 0.955 1.284 -0.482; C -2.860 0.173 1.145; N -1.930 0.717 0.181; C -2.384 1.867 -0.570; H -2.440 -0.709 1.645; H -3.808 -0.083 0.640; H -3.084 0.949 1.900; H -3.361 1.648 -1.033; H -2.528 2.710 0.131; H -1.650 2.157 -1.332; C -0.360 -2.735 -1.082; N -0.167 -1.314 -1.372; C 0.099 -1.019 -2.781; H 0.526 -3.303 -1.409; H -0.512 -2.896 -0.007; H -1.238 -3.105 -1.636; H 0.278 0.055 -2.927; H 0.987 -1.580 -3.115; H -0.764 -1.333 -3.389"}}, {"species": "MoO2(NMe2)2⁻", "spin": "doublet", "⟨S²⟩_in_ωB97M-V": 0.75, "starts_relaxed": {"by the learned potential": 28, "by DFT": 2}, "in_ωB97X-D3(BJ)": {"parts": [{"part": "Mo", "count": 1, "Hirshfeld_charge_e": 0.73, "Hirshfeld_spin": 0.76}, {"part": "O", "count": 2, "distances_Å": {"Mo–O": 1.728}, "Hirshfeld_charge_e": -0.52, "Hirshfeld_spin": 0.04}, {"part": "NMe2", "count": 2, "distances_Å": {"Mo–N": 2.015}, "Hirshfeld_charge_e": -0.34, "Hirshfeld_spin": 0.08}], "angles_degrees": {"N–Mo–N": [94], "N–Mo–O": [110, 111], "O–Mo–O": [118]}, "zero_point_energy_eV": 4.588, "atoms_Å": "Mo 0.000 0.000 0.000; O 1.034 -0.942 1.014; O 0.292 1.700 -0.114; C -2.387 -0.217 1.794; N -1.940 -0.335 0.427; C -2.998 -0.048 -0.510; H -1.566 -0.465 2.486; H -3.230 -0.911 2.011; H -2.742 0.809 2.046; H -3.854 -0.751 -0.396; H -3.410 0.980 -0.382; H -2.624 -0.126 -1.542; C 0.936 -0.606 -2.780; N -0.119 -0.848 -1.825; C -0.743 -2.132 -2.028; H 0.556 -0.638 -3.825; H 1.377 0.391 -2.617; H 1.760 -1.354 -2.714; H -1.527 -2.297 -1.275; H -1.207 -2.211 -3.037; H -0.017 -2.973 -1.943"}}], "notes_on_the_results": {"doubts": ["ωB97M-V lies 0.39 eV outside the other functionals' range for e⁻ + MoO2(NMe2)2 → MoO2(NMe2)⁻ + NMe2⁺ (rearranged) + e⁻, so the main value is unsure. In smaller compounds of transition metals where it did so, CCSD(T) usually lay towards the others.", "In the reference determinant of B2GP-PLYP-D3(BJ), MoO2(NMe2)2⁺ is a mixture of spins (⟨S²⟩ is 0.96, against 0.75 for a pure doublet), which makes B2GP-PLYP-D3(BJ) less sure.", "In the reference determinant of B2GP-PLYP-D3(BJ), MoO2(NMe2)2⁺ at the neutral's structure is a mixture of spins (⟨S²⟩ is 1.01, against 0.75 for a pure doublet), which makes B2GP-PLYP-D3(BJ) less sure."]}, "run_times": ["ωB97X-D3(BJ) relaxations of a neutral species, with its vibrations, and its single points in four functionals and with spin–orbit coupling, and its ions at that structure, its Hartree–Fock orbitals and its dipole in small fields, in PySCF, 3 runs (12 to 21 atoms): 1,177 to 2,138 s each on 8 vCPUs (AMD EPYC).", "search over the ions' shapes, conformers and spins, with the learned potential OrbMol-v2, 4 runs (9 to 21 atoms): 57 to 136 s each on 4 vCPUs (AMD EPYC).", "ωB97X-D3(BJ) relaxations of a cation, with its vibrations, and its single points in four functionals and with spin–orbit coupling, in PySCF, 3 runs (12 to 21 atoms): 834 to 2,032 s each on 8 vCPUs (AMD EPYC, Intel Xeon).", "ωB97X-D3(BJ) relaxations of an anion, with its vibrations, and its single points in four functionals and with spin–orbit coupling, in PySCF, 3 runs (12 to 21 atoms): 1,302 to 3,033 s each on 8 vCPUs (AMD EPYC).", "search over shapes, conformers and spins, with the learned potential OrbMol-v2 (20 atoms): 123 s on 4 vCPUs (AMD EPYC).", "ωB97X-D3(BJ) relaxations of a neutral species, with its vibrations, and its single points in four functionals and with spin–orbit coupling, and its ions at that structure, its Hartree–Fock orbitals and its dipole in small fields, in PySCF, 2 runs (1 to 9 atoms): 36 to 333 s each on 4 vCPUs (AMD EPYC).", "ωB97X-D3(BJ) relaxations of a cation, with its vibrations, and its single points in four functionals and with spin–orbit coupling, in PySCF, 2 runs (1 to 9 atoms): 7 to 185 s each on 4 vCPUs (AMD EPYC, Intel Xeon).", "ωB97X-D3(BJ) relaxations of an anion, with its vibrations, and its single points in four functionals and with spin–orbit coupling, in PySCF, 2 runs (1 to 9 atoms): 10 to 236 s each on 4 vCPUs (AMD EPYC)."]}